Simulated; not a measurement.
{"series": "A film of tetragonal (P4mm) PbTiO₃ (001), 17 cation planes thick, ending in TiO₂, between Pt(001) electrodes", "what_changes": "the film's strain in its plane", "about": "These values are gathered from the members' own records, and the series may have further members that aren't given here. A pair of members is compared in the methods that have both. The methods disagree on it if two put it in opposite orders, each by more than any stated margin, and it's otherwise too close to tell if one is within that margin. Signs are counted likewise. A percentage is null where the mean size is within the margin. Agreement between methods doesn't show that they're right.", "quantities": [{"quantity": "the electron barrier at the top electrode, with the polarisation pointing towards it, with HSE06's band edges, in eV", "methods_and_checks": ["Each is a shorted, periodic stack at 0 K, relaxed in r²SCAN+rVV10 in VASP from one domain, with interfaces that the learned potential PET-MAD proposed. The other methods are single points on that structure. The electrodes are strained onto the film, by amounts and in cells that can differ between members. An alloy is one ordered arrangement. A stack with an electrode of pure Fe, Co or Ni has collinear spin, and any other has no spin, even if it's magnetic. A barrier is the distance from the Fermi level to the film's band edge, extrapolated to its outermost cations along the straight line of the electrostatic potential at its middle's atoms, whose slope is the field. In a polar (001) fluorite that line is fitted with a tail from each face, which falls to 31% a plane, so its field is the one that the middle would have without the faces' distortions. The values with HSE06's edges are r²SCAN+rVV10's, moved by HSE06's shift of the edge in the film's bulk, so for one bulk their changes are r²SCAN+rVV10's own. These ideal interfaces miss our marks against measured ones, which are rough, oxidised and full of defects. Our 52 barriers with HSE06's edges are a mean of 0.6 eV (28%) off, counting three that we couldn't calculate as wholly wrong, and their changes between electrodes 0.47 eV (94%), with 71% of signs right. In GaN the Fermi level always came out too near the valence band, by up to 1.2 eV. In our own tests, HSE06 in the whole stack differed from its edges alone by a mean of 0.15 eV, and by up to 0.7 (25%). An electrode twice as thick moved two stacks' barriers by up to 0.07 eV (3%), and Quantum ESPRESSO matched VASP's PBEsol barriers to a mean of 0.01 eV (under 1%). Faces of nearly the same energy can have very different barriers, and the search can miss a lower one. Between HfO₂, Hf₀.₅Zr₀.₅O₂ and ZrO₂ on one electrode, beyond the usual shift between those films, 30% of the barriers differed by over 0.25 eV (14% of their mean), and the worst by 2.5 eV, which can reverse the change on switching. So such a difference may come from the face that was found, and not from the film or electrode."], "members": [{"member": "at −3% strain", "note": "It has doubts on the k-mesh.", "HSE06's edges on r²SCAN+rVV10's line-up": 2.17}, {"member": "at −2% strain", "HSE06's edges on r²SCAN+rVV10's line-up": 2.01}, {"member": "at −1% strain", "HSE06's edges on r²SCAN+rVV10's line-up": 1.52}, {"member": "at the polar bulk's lattice", "note": "It has doubts on a band edge that may pin a lower method.", "HSE06's edges on r²SCAN+rVV10's line-up": 0.86}]}, {"quantity": "the electron barrier at the top electrode, with the polarisation pointing towards it, in eV", "methods_and_checks": ["Each is a shorted, periodic stack at 0 K, relaxed in r²SCAN+rVV10 in VASP from one domain, with interfaces that the learned potential PET-MAD proposed. The other methods are single points on that structure. The electrodes are strained onto the film, by amounts and in cells that can differ between members. An alloy is one ordered arrangement. A stack with an electrode of pure Fe, Co or Ni has collinear spin, and any other has no spin, even if it's magnetic. A barrier is the distance from the Fermi level to the film's band edge, extrapolated to its outermost cations along the straight line of the electrostatic potential at its middle's atoms, whose slope is the field. In a polar (001) fluorite that line is fitted with a tail from each face, which falls to 31% a plane, so its field is the one that the middle would have without the faces' distortions. These ideal interfaces miss our marks against measured ones, which are rough, oxidised and full of defects. Our 52 barriers with HSE06's edges are a mean of 0.6 eV (28%) off, counting three that we couldn't calculate as wholly wrong, and their changes between electrodes 0.47 eV (94%), with 71% of signs right. In GaN the Fermi level always came out too near the valence band, by up to 1.2 eV. In our own tests, HSE06 in the whole stack differed from its edges alone by a mean of 0.15 eV, and by up to 0.7 (25%). An electrode twice as thick moved two stacks' barriers by up to 0.07 eV (3%), and Quantum ESPRESSO matched VASP's PBEsol barriers to a mean of 0.01 eV (under 1%). Faces of nearly the same energy can have very different barriers, and the search can miss a lower one. Between HfO₂, Hf₀.₅Zr₀.₅O₂ and ZrO₂ on one electrode, beyond the usual shift between those films, 30% of the barriers differed by over 0.25 eV (14% of their mean), and the worst by 2.5 eV, which can reverse the change on switching. So such a difference may come from the face that was found, and not from the film or electrode."], "members": [{"member": "at −3% strain", "note": "It has doubts on the k-mesh.", "r²SCAN+rVV10": 1.61, "PBEsol": 1.36, "LDA": 1.31, "RPBE": 1.4, "TASK": 1.81}, {"member": "at −2% strain", "r²SCAN+rVV10": 1.46, "PBEsol": 1.21, "LDA": 1.16, "RPBE": 1.26, "TASK": 1.66}, {"member": "at −1% strain", "r²SCAN+rVV10": 0.98, "PBEsol": 0.76, "LDA": 0.71, "RPBE": 0.8, "TASK": 1.17}, {"member": "at the polar bulk's lattice", "note": "It has doubts on a band edge that may pin a lower method.", "r²SCAN+rVV10": 0.33, "PBEsol": 0.16, "LDA": 0.11, "RPBE": 0.2, "TASK": 0.48}], "agreement": {"margin": 0.05, "all methods": {"on_each_member's_sign": {"agree": 4, "disagree": 0}, "on_each_pair's_order": {"agree": 6, "disagree": 0}}, "PBEsol against r²SCAN+rVV10": {"on_each_member's_sign": {"agree": 4, "disagree": 0}, "on_each_pair's_order": {"agree": 6, "disagree": 0}, "mean_difference": -0.223, "mean_absolute_difference_as_percent_of_the_mean_size": 20.3, "mean_absolute_difference_in_changes_between_members_as_percent_of_their_mean_size": 6.3}, "LDA against r²SCAN+rVV10": {"on_each_member's_sign": {"agree": 4, "disagree": 0}, "on_each_pair's_order": {"agree": 6, "disagree": 0}, "mean_difference": -0.273, "mean_absolute_difference_as_percent_of_the_mean_size": 24.9, "mean_absolute_difference_in_changes_between_members_as_percent_of_their_mean_size": 6.3}, "RPBE against r²SCAN+rVV10": {"on_each_member's_sign": {"agree": 4, "disagree": 0}, "on_each_pair's_order": {"agree": 6, "disagree": 0}, "mean_difference": -0.18, "mean_absolute_difference_as_percent_of_the_mean_size": 16.4, "mean_absolute_difference_in_changes_between_members_as_percent_of_their_mean_size": 6.0}, "TASK against r²SCAN+rVV10": {"on_each_member's_sign": {"agree": 4, "disagree": 0}, "on_each_pair's_order": {"agree": 6, "disagree": 0}, "mean_difference": 0.185, "mean_absolute_difference_as_percent_of_the_mean_size": 16.9, "mean_absolute_difference_in_changes_between_members_as_percent_of_their_mean_size": 3.7}}}, {"quantity": "the electron barrier at the top electrode, with the polarisation pointing away from it, with HSE06's band edges, in eV", "methods_and_checks": ["Each is a shorted, periodic stack at 0 K, relaxed in r²SCAN+rVV10 in VASP from one domain, with interfaces that the learned potential PET-MAD proposed. The other methods are single points on that structure. The electrodes are strained onto the film, by amounts and in cells that can differ between members. An alloy is one ordered arrangement. A stack with an electrode of pure Fe, Co or Ni has collinear spin, and any other has no spin, even if it's magnetic. A barrier is the distance from the Fermi level to the film's band edge, extrapolated to its outermost cations along the straight line of the electrostatic potential at its middle's atoms, whose slope is the field. In a polar (001) fluorite that line is fitted with a tail from each face, which falls to 31% a plane, so its field is the one that the middle would have without the faces' distortions. The values with HSE06's edges are r²SCAN+rVV10's, moved by HSE06's shift of the edge in the film's bulk, so for one bulk their changes are r²SCAN+rVV10's own. These ideal interfaces miss our marks against measured ones, which are rough, oxidised and full of defects. Our 52 barriers with HSE06's edges are a mean of 0.6 eV (28%) off, counting three that we couldn't calculate as wholly wrong, and their changes between electrodes 0.47 eV (94%), with 71% of signs right. In GaN the Fermi level always came out too near the valence band, by up to 1.2 eV. In our own tests, HSE06 in the whole stack differed from its edges alone by a mean of 0.15 eV, and by up to 0.7 (25%). An electrode twice as thick moved two stacks' barriers by up to 0.07 eV (3%), and Quantum ESPRESSO matched VASP's PBEsol barriers to a mean of 0.01 eV (under 1%). Faces of nearly the same energy can have very different barriers, and the search can miss a lower one. Between HfO₂, Hf₀.₅Zr₀.₅O₂ and ZrO₂ on one electrode, beyond the usual shift between those films, 30% of the barriers differed by over 0.25 eV (14% of their mean), and the worst by 2.5 eV, which can reverse the change on switching. So such a difference may come from the face that was found, and not from the film or electrode."], "members": [{"member": "at −3% strain", "note": "It has doubts on the k-mesh.", "HSE06's edges on r²SCAN+rVV10's line-up": 1.97}, {"member": "at −2% strain", "HSE06's edges on r²SCAN+rVV10's line-up": 1.79}, {"member": "at −1% strain", "HSE06's edges on r²SCAN+rVV10's line-up": 1.57}, {"member": "at the polar bulk's lattice", "note": "It has doubts on a band edge that may pin a lower method.", "HSE06's edges on r²SCAN+rVV10's line-up": 1.35}]}, {"quantity": "the electron barrier at the top electrode, with the polarisation pointing away from it, in eV", "methods_and_checks": ["Each is a shorted, periodic stack at 0 K, relaxed in r²SCAN+rVV10 in VASP from one domain, with interfaces that the learned potential PET-MAD proposed. The other methods are single points on that structure. The electrodes are strained onto the film, by amounts and in cells that can differ between members. An alloy is one ordered arrangement. A stack with an electrode of pure Fe, Co or Ni has collinear spin, and any other has no spin, even if it's magnetic. A barrier is the distance from the Fermi level to the film's band edge, extrapolated to its outermost cations along the straight line of the electrostatic potential at its middle's atoms, whose slope is the field. In a polar (001) fluorite that line is fitted with a tail from each face, which falls to 31% a plane, so its field is the one that the middle would have without the faces' distortions. These ideal interfaces miss our marks against measured ones, which are rough, oxidised and full of defects. Our 52 barriers with HSE06's edges are a mean of 0.6 eV (28%) off, counting three that we couldn't calculate as wholly wrong, and their changes between electrodes 0.47 eV (94%), with 71% of signs right. In GaN the Fermi level always came out too near the valence band, by up to 1.2 eV. In our own tests, HSE06 in the whole stack differed from its edges alone by a mean of 0.15 eV, and by up to 0.7 (25%). An electrode twice as thick moved two stacks' barriers by up to 0.07 eV (3%), and Quantum ESPRESSO matched VASP's PBEsol barriers to a mean of 0.01 eV (under 1%). Faces of nearly the same energy can have very different barriers, and the search can miss a lower one. Between HfO₂, Hf₀.₅Zr₀.₅O₂ and ZrO₂ on one electrode, beyond the usual shift between those films, 30% of the barriers differed by over 0.25 eV (14% of their mean), and the worst by 2.5 eV, which can reverse the change on switching. So such a difference may come from the face that was found, and not from the film or electrode."], "members": [{"member": "at −3% strain", "note": "It has doubts on the k-mesh.", "r²SCAN+rVV10": 1.41, "PBEsol": 1.13, "LDA": 1.07, "RPBE": 1.19, "TASK": 1.69}, {"member": "at −2% strain", "r²SCAN+rVV10": 1.24, "PBEsol": 0.98, "LDA": 0.92, "RPBE": 1.04, "TASK": 1.5}, {"member": "at −1% strain", "r²SCAN+rVV10": 1.03, "PBEsol": 0.8, "LDA": 0.75, "RPBE": 0.85, "TASK": 1.27}, {"member": "at the polar bulk's lattice", "note": "It has doubts on a band edge that may pin a lower method.", "r²SCAN+rVV10": 0.82, "PBEsol": 0.64, "LDA": 0.59, "RPBE": 0.68, "TASK": 1.04}], "agreement": {"margin": 0.05, "all methods": {"on_each_member's_sign": {"agree": 4, "disagree": 0}, "on_each_pair's_order": {"agree": 6, "disagree": 0}}, "PBEsol against r²SCAN+rVV10": {"on_each_member's_sign": {"agree": 4, "disagree": 0}, "on_each_pair's_order": {"agree": 6, "disagree": 0}, "mean_difference": -0.237, "mean_absolute_difference_as_percent_of_the_mean_size": 21.1, "mean_absolute_difference_in_changes_between_members_as_percent_of_their_mean_size": 16.7}, "LDA against r²SCAN+rVV10": {"on_each_member's_sign": {"agree": 4, "disagree": 0}, "on_each_pair's_order": {"agree": 6, "disagree": 0}, "mean_difference": -0.292, "mean_absolute_difference_as_percent_of_the_mean_size": 26.0, "mean_absolute_difference_in_changes_between_members_as_percent_of_their_mean_size": 18.7}, "RPBE against r²SCAN+rVV10": {"on_each_member's_sign": {"agree": 4, "disagree": 0}, "on_each_pair's_order": {"agree": 6, "disagree": 0}, "mean_difference": -0.185, "mean_absolute_difference_as_percent_of_the_mean_size": 16.4, "mean_absolute_difference_in_changes_between_members_as_percent_of_their_mean_size": 13.1}, "TASK against r²SCAN+rVV10": {"on_each_member's_sign": {"agree": 4, "disagree": 0}, "on_each_pair's_order": {"agree": 6, "disagree": 0}, "mean_difference": 0.25, "mean_absolute_difference_as_percent_of_the_mean_size": 22.2, "mean_absolute_difference_in_changes_between_members_as_percent_of_their_mean_size": 10.1}}}, {"quantity": "the upward polarisation in the film's middle, as a share of the bulk's at the same strain, after relaxing from the upward state", "methods_and_checks": ["Each is a shorted, periodic stack at 0 K, relaxed in r²SCAN+rVV10 in VASP from one domain, with interfaces that the learned potential PET-MAD proposed. The other methods are single points on that structure. The electrodes are strained onto the film, by amounts and in cells that can differ between members. An alloy is one ordered arrangement. A stack with an electrode of pure Fe, Co or Ni has collinear spin, and any other has no spin, even if it's magnetic. The barriers' changes on switching also miss our mark. Eight are a mean of 0.7 eV (130%) from measured ones, which is worse than guessing no change. SrRuO₃'s screening length on BaTiO₃ is 2.1 and 3.4 times two measured ones. An electrode twice as thick moved two stacks' changes by 0.05 eV (14 and 10%). Faces of nearly the same energy can have very different barriers, and the search can miss a lower one. Between HfO₂, Hf₀.₅Zr₀.₅O₂ and ZrO₂ on one electrode, beyond the usual shift between those films, 30% of the barriers differed by over 0.25 eV (14% of their mean), and the worst by 2.5 eV, which can reverse the change on switching. So such a difference may come from the face that was found, and not from the film or electrode."], "members": [{"member": "at −3% strain", "note": "It has doubts on the k-mesh.", "r²SCAN+rVV10": 1.02}, {"member": "at −2% strain", "r²SCAN+rVV10": 1.02}, {"member": "at −1% strain", "r²SCAN+rVV10": 1.0}, {"member": "at the polar bulk's lattice", "note": "It has doubts on a band edge that may pin a lower method.", "r²SCAN+rVV10": 0.93}]}, {"quantity": "the top electrode's electron barrier with the polarisation pointing away from it, less that with it pointing towards it, in eV", "methods_and_checks": ["Each is a shorted, periodic stack at 0 K, relaxed in r²SCAN+rVV10 in VASP from one domain, with interfaces that the learned potential PET-MAD proposed. The other methods are single points on that structure. The electrodes are strained onto the film, by amounts and in cells that can differ between members. An alloy is one ordered arrangement. A stack with an electrode of pure Fe, Co or Ni has collinear spin, and any other has no spin, even if it's magnetic. A barrier is the distance from the Fermi level to the film's band edge, extrapolated to its outermost cations along the straight line of the electrostatic potential at its middle's atoms, whose slope is the field. In a polar (001) fluorite that line is fitted with a tail from each face, which falls to 31% a plane, so its field is the one that the middle would have without the faces' distortions. A cubic electrode on a perovskite starts from one registry in both polarities, and otherwise each polarity has its own lowest interfaces. A change in their bonding can outweigh the imperfect screening, and reverse the sign. The barriers' changes on switching also miss our mark. Eight are a mean of 0.7 eV (130%) from measured ones, which is worse than guessing no change. SrRuO₃'s screening length on BaTiO₃ is 2.1 and 3.4 times two measured ones. An electrode twice as thick moved two stacks' changes by 0.05 eV (14 and 10%). Faces of nearly the same energy can have very different barriers, and the search can miss a lower one. Between HfO₂, Hf₀.₅Zr₀.₅O₂ and ZrO₂ on one electrode, beyond the usual shift between those films, 30% of the barriers differed by over 0.25 eV (14% of their mean), and the worst by 2.5 eV, which can reverse the change on switching. So such a difference may come from the face that was found, and not from the film or electrode."], "members": [{"member": "at −3% strain", "note": "It has doubts on the k-mesh.", "r²SCAN+rVV10": -0.2, "PBEsol": -0.24, "LDA": -0.24, "RPBE": -0.21, "TASK": -0.12}, {"member": "at −2% strain", "r²SCAN+rVV10": -0.22, "PBEsol": -0.24, "LDA": -0.24, "RPBE": -0.22, "TASK": -0.16}, {"member": "at −1% strain", "r²SCAN+rVV10": 0.05, "PBEsol": 0.05, "LDA": 0.05, "RPBE": 0.05, "TASK": 0.1}, {"member": "at the polar bulk's lattice", "note": "It has doubts on a band edge that may pin a lower method.", "r²SCAN+rVV10": 0.49, "PBEsol": 0.48, "LDA": 0.48, "RPBE": 0.48, "TASK": 0.56}], "agreement": {"margin": 0.05, "all methods": {"on_each_member's_sign": {"agree": 3, "disagree": 0, "too_close_to_tell": 1}, "on_each_pair's_order": {"agree": 5, "disagree": 0, "too_close_to_tell": 1}}, "PBEsol against r²SCAN+rVV10": {"on_each_member's_sign": {"agree": 3, "disagree": 0, "too_close_to_tell": 1}, "on_each_pair's_order": {"agree": 5, "disagree": 0, "too_close_to_tell": 1}, "mean_difference": -0.0175, "mean_absolute_difference_as_percent_of_the_mean_size": 7.3, "mean_absolute_difference_in_changes_between_members_as_percent_of_their_mean_size": 5.5}, "LDA against r²SCAN+rVV10": {"on_each_member's_sign": {"agree": 3, "disagree": 0, "too_close_to_tell": 1}, "on_each_pair's_order": {"agree": 5, "disagree": 0, "too_close_to_tell": 1}, "mean_difference": -0.0175, "mean_absolute_difference_as_percent_of_the_mean_size": 7.3, "mean_absolute_difference_in_changes_between_members_as_percent_of_their_mean_size": 5.5}, "RPBE against r²SCAN+rVV10": {"on_each_member's_sign": {"agree": 3, "disagree": 0, "too_close_to_tell": 1}, "on_each_pair's_order": {"agree": 5, "disagree": 0, "too_close_to_tell": 1}, "mean_difference": -0.005, "mean_absolute_difference_as_percent_of_the_mean_size": 2.1, "mean_absolute_difference_in_changes_between_members_as_percent_of_their_mean_size": 1.7}, "TASK against r²SCAN+rVV10": {"on_each_member's_sign": {"agree": 3, "disagree": 0, "too_close_to_tell": 1}, "on_each_pair's_order": {"agree": 5, "disagree": 0, "too_close_to_tell": 1}, "mean_difference": 0.065, "mean_absolute_difference_as_percent_of_the_mean_size": 27.1, "mean_absolute_difference_in_changes_between_members_as_percent_of_their_mean_size": 4.2}}}, {"quantity": "the top electrode's effective screening length, in Å", "methods_and_checks": ["Each is a shorted, periodic stack at 0 K, relaxed in r²SCAN+rVV10 in VASP from one domain, with interfaces that the learned potential PET-MAD proposed. The other methods are single points on that structure. The electrodes are strained onto the film, by amounts and in cells that can differ between members. An alloy is one ordered arrangement. A stack with an electrode of pure Fe, Co or Ni has collinear spin, and any other has no spin, even if it's magnetic. A barrier is the distance from the Fermi level to the film's band edge, extrapolated to its outermost cations along the straight line of the electrostatic potential at its middle's atoms, whose slope is the field. In a polar (001) fluorite that line is fitted with a tail from each face, which falls to 31% a plane, so its field is the one that the middle would have without the faces' distortions. The effective screening length is ε₀ times the barrier's change on switching, over the displacement field's. A cubic electrode on a perovskite starts from one registry in both polarities, and otherwise each polarity has its own lowest interfaces. A change in their bonding can outweigh the imperfect screening, and reverse the sign. The barriers' changes on switching also miss our mark. Eight are a mean of 0.7 eV (130%) from measured ones, which is worse than guessing no change. SrRuO₃'s screening length on BaTiO₃ is 2.1 and 3.4 times two measured ones. An electrode twice as thick moved two stacks' changes by 0.05 eV (14 and 10%). Faces of nearly the same energy can have very different barriers, and the search can miss a lower one. Between HfO₂, Hf₀.₅Zr₀.₅O₂ and ZrO₂ on one electrode, beyond the usual shift between those films, 30% of the barriers differed by over 0.25 eV (14% of their mean), and the worst by 2.5 eV, which can reverse the change on switching. So such a difference may come from the face that was found, and not from the film or electrode."], "members": [{"member": "at −3% strain", "note": "It has doubts on the k-mesh.", "r²SCAN+rVV10": -0.007}, {"member": "at −2% strain", "r²SCAN+rVV10": -0.009}, {"member": "at −1% strain", "r²SCAN+rVV10": 0.002}, {"member": "at the polar bulk's lattice", "note": "It has doubts on a band edge that may pin a lower method.", "r²SCAN+rVV10": 0.025}]}, {"quantity": "the field along the polarisation, in MV/cm", "methods_and_checks": ["Each is a shorted, periodic stack at 0 K, relaxed in r²SCAN+rVV10 in VASP from one domain, with interfaces that the learned potential PET-MAD proposed. The other methods are single points on that structure. The electrodes are strained onto the film, by amounts and in cells that can differ between members. An alloy is one ordered arrangement. A stack with an electrode of pure Fe, Co or Ni has collinear spin, and any other has no spin, even if it's magnetic. A barrier is the distance from the Fermi level to the film's band edge, extrapolated to its outermost cations along the straight line of the electrostatic potential at its middle's atoms, whose slope is the field. In a polar (001) fluorite that line is fitted with a tail from each face, which falls to 31% a plane, so its field is the one that the middle would have without the faces' distortions. A cubic electrode on a perovskite starts from one registry in both polarities, and otherwise each polarity has its own lowest interfaces. A change in their bonding can outweigh the imperfect screening, and reverse the sign. The barriers' changes on switching also miss our mark. Eight are a mean of 0.7 eV (130%) from measured ones, which is worse than guessing no change. SrRuO₃'s screening length on BaTiO₃ is 2.1 and 3.4 times two measured ones. An electrode twice as thick moved two stacks' changes by 0.05 eV (14 and 10%). Faces of nearly the same energy can have very different barriers, and the search can miss a lower one. Between HfO₂, Hf₀.₅Zr₀.₅O₂ and ZrO₂ on one electrode, beyond the usual shift between those films, 30% of the barriers differed by over 0.25 eV (14% of their mean), and the worst by 2.5 eV, which can reverse the change on switching. So such a difference may come from the face that was found, and not from the film or electrode."], "members": [{"member": "at −3% strain", "note": "It has doubts on the k-mesh.", "r²SCAN+rVV10": 0.54, "PBEsol": 0.64, "LDA": 0.65, "RPBE": 0.57, "TASK": 0.32}, {"member": "at −2% strain", "r²SCAN+rVV10": 0.61, "PBEsol": 0.67, "LDA": 0.67, "RPBE": 0.62, "TASK": 0.45}, {"member": "at −1% strain", "r²SCAN+rVV10": -0.14, "PBEsol": -0.14, "LDA": -0.14, "RPBE": -0.16, "TASK": -0.29}, {"member": "at the polar bulk's lattice", "note": "It has doubts on a band edge that may pin a lower method.", "r²SCAN+rVV10": -1.48, "PBEsol": -1.45, "LDA": -1.45, "RPBE": -1.46, "TASK": -1.7}], "agreement": {"margin": 0.3, "all methods": {"on_each_member's_sign": {"agree": 3, "disagree": 0, "too_close_to_tell": 1}, "on_each_pair's_order": {"agree": 5, "disagree": 0, "too_close_to_tell": 1}}, "PBEsol against r²SCAN+rVV10": {"on_each_member's_sign": {"agree": 3, "disagree": 0, "too_close_to_tell": 1}, "on_each_pair's_order": {"agree": 5, "disagree": 0, "too_close_to_tell": 1}, "mean_difference": 0.0475, "mean_absolute_difference_as_percent_of_the_mean_size": 6.9, "mean_absolute_difference_in_changes_between_members_as_percent_of_their_mean_size": 4.7}, "LDA against r²SCAN+rVV10": {"on_each_member's_sign": {"agree": 3, "disagree": 0, "too_close_to_tell": 1}, "on_each_pair's_order": {"agree": 5, "disagree": 0, "too_close_to_tell": 1}, "mean_difference": 0.05, "mean_absolute_difference_as_percent_of_the_mean_size": 7.2, "mean_absolute_difference_in_changes_between_members_as_percent_of_their_mean_size": 5.2}, "RPBE against r²SCAN+rVV10": {"on_each_member's_sign": {"agree": 3, "disagree": 0, "too_close_to_tell": 1}, "on_each_pair's_order": {"agree": 5, "disagree": 0, "too_close_to_tell": 1}, "mean_difference": 0.01, "mean_absolute_difference_as_percent_of_the_mean_size": 2.9, "mean_absolute_difference_in_changes_between_members_as_percent_of_their_mean_size": 2.3}, "TASK against r²SCAN+rVV10": {"on_each_member's_sign": {"agree": 3, "disagree": 0, "too_close_to_tell": 1}, "on_each_pair's_order": {"agree": 5, "disagree": 0, "too_close_to_tell": 1}, "mean_difference": -0.188, "mean_absolute_difference_as_percent_of_the_mean_size": 27.1, "mean_absolute_difference_in_changes_between_members_as_percent_of_their_mean_size": 3.9}}}]}